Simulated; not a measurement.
{"formula": "BaZnTe2O7", "space_group": "Ama2", "property": "spontaneous polarisation and its reversal", "method": {"name": "r²SCAN, with a search for a non-polar structure from which the Berry phase could be followed, at 0 K", "program": "The DFT code, with our own scripts for that search", "known_error": "In our tests on eight crystals a second program repeated the reference's energy within about 4 meV per atom, but those references all had sound paths to their crystals, and lay less than 200 meV per atom above them."}, "notes": ["The reference was relaxed with its symmetry held, and is given with its own axes, origin and order of sites.", "The values leave out spin–orbit coupling.", "The remaining notes are on the crystal's structure and ground state.", "The gap of an oxide of Zn, Cd, In or tetravalent Sn in r²SCAN is often half the real one."], "caution": "Some of these results are doubtful; see the notes after them.", "values": {"spontaneous_polarisation_μC_per_cm2": null, "switching_barrier_upper_bound_meV_per_atom": null, "polar_well_depth_upper_bound_meV_per_atom": null, "ideal_switching_field_upper_bound_MV_per_cm": null, "reference_energy_above_the_crystal_meV_per_atom": 184, "reference_structure": {"space_group": "Cmcm", "cell": {"a": 7.063, "b": 15.281, "c": 5.711}, "sites": [["Ba", "4c", 0, 0.2107, 0.25], ["Zn", "4c", 0, 0.6143, 0.25], ["Te", "8g", 0.228, 0.923, 0.25], ["O", "4a", 0, 0, 0], ["O", "4c", 0, 0.4832, 0.25], ["O", "4c", 0, 0.8481, 0.25], ["O", "16h", 0.1943, 0.3533, 0.5025]]}}, "structure": {"cell": {"a": 5.56, "b": 15.405, "c": 7.323}, "sites": [["Ba", "4b", 0.25, 0.2105, 0], ["Zn", "4b", 0.25, 0.1152, 0.4838], ["Te", "4b", 0.25, 0.4223, 0.7385], ["Te", "4b", 0.25, 0.4266, 0.2547], ["O", "4a", 0, 0, 0.1287], ["O", "4b", 0.25, 0.3654, 0.4985], ["O", "4b", 0.25, 0.4841, 0.9669], ["O", "8c", 0.006, 0.1443, 0.6894], ["O", "8c", 0.0061, 0.3442, 0.8092]], "relaxed_in": "r²SCAN", "starting_structure": "a measured one from the Crystallography Open Database"}, "ground_state": {"method": "r²SCAN", "program": "dft", "energy_above_hull_meV_per_atom": 0, "magnetic_order": "none"}, "notes_on_the_results": {"notes": ["No polarisation or barrier is given. The reference is a non-polar structure halfway to the reversed crystal, but it has no gap, or one under 0.15 eV, in r²SCAN (whose gaps are usually too narrow). Each atom is taken straight to a nearby place of its kind in the reversed copy, so routes on which a group turns far, and most on which layers slide, aren't tried.", "With no path to it, a reference this high says little of how firmly the crystal is polar, and no depth is given for the polar well.", "The search went on to far references, which take a large shear, or a shift of over 1.2 Å for some atom or 0.56 Å as a root mean square, but any that DFT was given couldn't be relaxed, or changed too far as it relaxed."]}, "run_times": {"this_property": ["r²SCAN relaxation, 6 runs (22 atoms): from 10 s (32 k-points, 2 steps) to 41 s (32 k-points, 29 steps) on 16 vCPUs (AMD EPYC), summing to 2.0 min.", "r²SCAN single point, 3 runs (22 atoms): from 11 s (108 k-points) to 17 s (112 k-points) on 16 vCPUs (AMD EPYC), summing to 41 s.", "The learned potential PET-OMat, screening of polarisation-switching paths (22 atoms, 2 paths): 30 s on 4 vCPUs (AMD EPYC).", "Together these used 45 vCPU-minutes."]}}